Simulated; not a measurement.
{"formula": "Na2SrMgBi2", "space_group": "Pmc2_1", "property": "lattice thermal conductivity", "of": {"temperature_K": 600}, "method": {"name": "the phonons' Boltzmann equation with three-phonon, four-phonon and isotope scattering, and wave-like tunnelling between branches, on forces from r²SCAN+rVV10", "program": "The DFT code, phono3py 4.13 and FourPhonon 1.3, with our own scripts for the force constants", "known_error": "In our tests near 300 K, some in PBEsol, crystals that were too anharmonic for this method or had imaginary modes came out at 0.3 to 4 times the measured value."}, "notes": ["Sr and Mg are ordered here on sites with like surroundings, over which a real sample may mix them at random. The conductivity is the ordered model's. Scattering by disorder is left out, so the disordered alloy's may be several times lower, above all where it mixes unlike masses.", "An element's sites are numbered in the order in which the structure lists them.", "Wavevectors q are in the reciprocal axes of the conventional cell.", "The vibrations are calculated without spin–orbit coupling, which can shift them with such heavy atoms.", "The remaining notes are on the crystal's structure and ground state.", "Without spin–orbit coupling, the gap in r²SCAN+rVV10 of a compound of Pb, Bi or Po can be far wider than the real one, as it is in PbTe and Bi₂Te₃.", "With spin–orbit coupling a gap in r²SCAN+rVV10 is usually too narrow, so it needn't be nearer the real one than the gap without."], "caution": "Some of these results are doubtful; see the notes after them.", "values": {"conductivity_W_per_m_K": null}, "structure": {"cell": {"a": 4.89, "b": 9.221, "c": 8.175}, "sites": [["Na", "2a", 0, 0.1654, 0], ["Na", "2b", 0.5, 0.0796, 0.3236], ["Sr", "2a", 0, 0.442, 0.3619], ["Mg", "2b", 0.5, 0.3103, 0.7071], ["Bi", "2a", 0, 0.1569, 0.6147], ["Bi", "2b", 0.5, 0.376, 0.0762]], "relaxed_in": "r²SCAN+rVV10", "starting_structure": "a calculated one, made by putting other elements into a structure from the Materials Project or the Crystallography Open Database and relaxing it with the learned potential PET-OMat"}, "ground_state": {"method": "r²SCAN+rVV10", "program": "dft", "energy_above_hull_meV_per_atom": 0, "magnetic_order": "none"}, "notes_on_the_results": {"notes": ["The conductivity isn't settled, since in displacements as large as thermal motion's at 600 K the cubic forces are 30.8% of the harmonic ones, and we trust force constants of the lattice at rest only up to 30%. The fitted force constants give no imaginary phonon.", "Its phonons' widths are on average 8.7% of their frequencies, where we trust this perturbation theory only up to 8%. Without four-phonon scattering, whose calculated rates are unsure once they are so high, the mean width would be 4.2%. The solution itself came to 0.45 W/(m K), as a mean over directions. That and the figures below may be far off, and count as no values. In our tests, crystals that were too anharmonic mostly came out at 0.4 to 0.9 times their measured conductivities, but CuI at 4 times. The force constants were fitted to the forces in 118 randomly displaced supercells, with Born charges found by perturbation theory with r²SCAN.", "By direction, the solution came to 0.52 W/(m K) along a, 0.34 along b and 0.48 along c.", "The heat capacity is 1.34 MJ/(m³ K). In displacements as large as classical thermal motion's, the cubic forces are 31% of the harmonic ones. The strongest bonds set that figure, which says little of a loosely held atom. Over all the modes, most of which carry little heat, the phonons' widths are on average 8.7% of their frequencies, and would be 4.2% without four-phonon scattering. Four-phonon collisions make 20% of the scattering of those that carry the heat.", "Half of the heat is carried by phonons below 25 cm⁻¹, and nine tenths below 72, in a spectrum that reaches 254. Half is carried by free paths of over 8.2 nm, in modes that hold 0.69% of the heat capacity. Half is carried by phonons that are faster than 1.6 km/s, and half by those that live longer than 4.7 ps. These medians follow whichever modes still carry the heat, so more scattering can raise them.", "By frequency, in steps of 20 cm⁻¹ from zero, the shares of the heat are 35, 37, 13, 7, 0, 2, 1 and 1%, with 5% above 160. By branch, counted from the lowest at each wavevector, the first 6 carry 18, 27, 30, 3, 3 and 3%, and the other 30 together 16%.", "These are the 8 modes with the largest shares of the heat on this mesh of 637 wavevectors, each with its number of equivalent wavevectors, its frequency, speed and lifetime, and their joint share: branch 3 at q = (0, 1/7, 0), ×2, 15 cm⁻¹, 2.9 km/s, 31 ps, 4.6%; branch 3 at q = (0, 0, 1/7), ×2, 18 cm⁻¹, 3.0 km/s, 23 ps, 4.5%; branch 3 at q = (1/13, 0, 0), ×2, 17 cm⁻¹, 3.1 km/s, 22 ps, 3.8%; branch 2 at q = (1/13, 0, 1/7), ×4, 15 cm⁻¹, 1.8 km/s, 29 ps, 2.9%; branch 3 at q = (0, 1/7, 1/7), ×4, 23 cm⁻¹, 2.7 km/s, 12 ps, 2.8%; branch 3 at q = (1/13, 0, 1/7), ×4, 25 cm⁻¹, 3.0 km/s, 8.3 ps, 2.5%; branch 2 at q = (0, 1/7, 0), ×2, 9 cm⁻¹, 1.7 km/s, 44 ps, 2.2%; branch 2 at q = (0, 1/7, 1/7), ×4, 14 cm⁻¹, 1.8 km/s, 21 ps, 2.1%. The modes nearest Γ also stand for the longer waves that the mesh misses, so their shares, and those of the lowest frequencies, depend on the mesh. The four-phonon rates are sampled at random, so the lifetime and share of a mode that is scattered mostly that way can be far off.", "It would be 21% higher without four-phonon scattering, 1% higher with one isotope of each element, and the same by relaxation times. Tunnelling between modes gives 23% of it, or 0.10 W/(m K), which is left out of the shares of the heat above. Our own correction for the longest sound waves, which phono3py's mesh samples poorly, gives 12% of the conductivity. In grains of 100 nm, whose walls scatter every phonon, it is 0.39 W/(m K), or 87% as much. That includes 0.10 W/(m K) of tunnelling, which was calculated again with the walls' scattering added to the modes' widths. Of the heat in those grains, tunnelling aside, half is carried below 29 cm⁻¹ and nine tenths below 91, and the lowest three branches carry 70%. With tunnelling, the conductivity within such a grain is 0.47 W/(m K) along a, 0.29 along b and 0.41 along c. Tunnelling isn't calculated again for the mean values without four-phonon scattering and with one isotope of each element, but is held at 0.10 W/(m K).", "By the fitted force constants, the lowest optical mode at Γ is 45 cm⁻¹, moving the atoms mostly along a, with 94% of its kinetic energy on Bi (93% on Bi1); and the lowest mode of the waves that double the cell, at q = (0, 1/2, 0), is 14 cm⁻¹, moving the atoms mostly along a, with 77% of its kinetic energy on Bi (45% on Bi1 and 32% on Bi2) and 15% on Sr. Under 40 cm⁻¹ the fit can be off by tens of cm⁻¹, and can hide a weak instability. A mode can be low because its atoms are heavy, so these shares needn't show which atom is held most loosely.", "At 600 K its phonons are strongly damped. Heat then also shifts their frequencies, which is left out, and can change the value by a third or more.", "A separate calculation of its harmonic spectrum, by frozen waves, found no imaginary mode at its own wavevectors."]}, "run_times": {"this_property": ["Drawing of randomly displaced supercells: 2 s on 4 vCPUs (AMD EPYC).", "r²SCAN+rVV10 single point, 122 runs: from 11 s (36 atoms, 15 k-points) to 1.9 min (60 atoms, 18 k-points) on 16 vCPUs, summing to 60 min.", "r²SCAN DFPT permittivity and Born charges with their ground state (12 atoms, 108 k-points, further k-points of its own for the field's response): 77 s on 16 vCPUs (AMD EPYC).", "phono3py and FourPhonon, phonon Boltzmann transport with three-phonon scattering and randomly sampled four-phonon processes, after a fit of force constants to given forces (12 atoms, 637 three-phonon q-points): 2.7 min on 16 vCPUs (Intel Xeon).", "Together these used 17 vCPU-hours."]}}